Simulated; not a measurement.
{"formula": "Y2Pd4Ga3Ge", "space_group": "P-4m2", "property": "orbital make-up of the electronic states", "method": {"name": "r²SCAN, with Löwdin's projections of the states", "program": "our DFT code", "known_error": "In our tests on 61 crystals, our DFT code and VASP agreed within 0.05 eV on a centre and 1 point on a share nine times in ten, but another choice of orbitals often changes a share by 10 to 60% of itself, and typically moves a centre by 0.1 eV, or by 0.3 for an early metal's d and 0.7 for a metal's p."}, "notes": ["Our DFT code projects the states on free atoms' orbitals, made orthogonal by Löwdin's method, and our own script averages over energy, so counts and shares are approximate.", "A shell's centre is the mean energy of the middle 80% of its filled states, over all its element's atoms, and its marks are the means around their 10% and 90% points. Its count includes its share of the bonds, so a formally empty shell has one too.", "Energies are from the Fermi level, and states are counted down to −12 eV, or −17 for Y 4d, Ga 4s, Ga 4p, Ge 4s and Ge 4p. A shell may have gaps between its marks, so its centre is a mean and needn't be a level. Weight in a distant band can pull a mark far out, and the centre too.", "Densities of states are of both spins, and are converged to about 5%, except beside narrow peaks and in dips. Those at the Fermi level are averaged over about 0.1 eV, so beside a steep edge they take in its tail.", "The rest of the states lies in shells that aren't named, such as most elements' outer s, or in no orbital, as between the atoms. Most metals' empty p shells aren't projected on, so their neighbours' counts and shares take in part of that weight.", "The d shell of Y is wide enough to take in part of the neighbours' states, so its weight in the filled states and at the Fermi level can be too high."], "values": {"filled_shells": {"Y 4d": {"electrons_per_atom": 1.9, "centre_eV": -2.49, "lower_mark_eV": -6.8, "upper_mark_eV": -0.3}, "Pd 4d": {"electrons_per_atom": 9.2, "centre_eV": -3.7, "lower_mark_eV": -5.2, "upper_mark_eV": -2.2}, "Ga 4s": {"electrons_per_atom": 1.2, "centre_eV": -6.86, "lower_mark_eV": -8.6, "upper_mark_eV": -1.8}, "Ga 4p": {"electrons_per_atom": 2.2, "centre_eV": -3.04, "lower_mark_eV": -6.2, "upper_mark_eV": -0.5}, "Ge 4s": {"electrons_per_atom": 1.3, "centre_eV": -9.12, "lower_mark_eV": -10.9, "upper_mark_eV": -2.9}, "Ge 4p": {"electrons_per_atom": 2.9, "centre_eV": -3.53, "lower_mark_eV": -7.0, "upper_mark_eV": -0.6}}, "states_at_the_fermi_level_per_eV_per_atom": 0.47, "mean_states_per_eV_per_atom_in_ranges_from_the_fermi_level": {"−1.5 to 0 eV": 0.46, "−0.3 to 0 eV": 0.42, "0 to 0.3 eV": 0.48, "0 to 1.5 eV": 0.45}, "shares_at_the_fermi_level_percent": {"Y 4d": 31, "Ga 4p": 30, "Pd 4d": 25, "Ge 4p": 5, "Ga 4s": 2, "the rest": 7}, "states_at_the_fermi_level_per_eV_per_atom_of_its_element": {"Y 4d": 0.72, "Pd 4d": 0.29, "Ga 4s": 0.032, "Ga 4p": 0.48, "Ge 4s": 0.022, "Ge 4p": 0.23}}, "structure": {"cell": {"a": 4.142, "c": 10.644}, "sites": [["Y", "2g", 0, 0.5, 0.2599], ["Pd", "1a", 0, 0, 0], ["Pd", "1b", 0.5, 0.5, 0], ["Pd", "2g", 0, 0.5, 0.6365], ["Ga", "1c", 0.5, 0.5, 0.5], ["Ga", "2g", 0, 0.5, 0.8666], ["Ge", "1d", 0, 0, 0.5]], "relaxed_in": "r²SCAN", "starting_structure": "a calculated one from the Alexandria database"}, "ground_state": {"method": "r²SCAN", "program": "our DFT code", "energy_above_hull_meV_per_atom": 56, "magnetic_order": "none"}, "notes_on_the_results": {"notes": ["Within 1.5 eV of the Fermi level the density of states, per eV and atom and averaged over about 0.1 eV, is highest (0.54) at +0.45 eV. Within 1.5 eV of the Fermi level it is lowest (0.37) at +1.20 eV."]}, "run_times": {"this_property": ["Our DFT code, r²SCAN single point with density of states (10 atoms, 324 k-points, 1,792-point k-mesh for the density of states): 22 s on 16 vCPUs (AMD EPYC)."]}}